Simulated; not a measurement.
{"material": "amorphous Hf₇₆Ti₁₃La₁₁ oxide", "nominal_atomic_percent": {"Hf": 25.81, "La": 3.74, "O": 66.04, "Ti": 4.41}, "how_its_cells_were_made": "The learned potential PET-MAD-S 1.6 cooled 6 melts of about 101 atoms (starting temperature 4000 to 4500 K) at 88 to 99 K/ps, with its pressure corrected to DFT's, to 45% of their starting temperature, and then to 300 K in a few ps. VASP, in r²SCAN+rVV10 without spin, then relaxed each glass's atoms and volume at 0 K. Springs kept the hot anions from pairing. So fast a quench leaves more disorder than a real glass has, and the composition may really crystallise or unmix.", "cell": "Number 2 of 6. One cell's values scatter about the glass's.", "atoms_in_the_cell": {"Hf": 26, "La": 4, "O": 68, "Ti": 5}, "structure": {"method": "A learned potential's quench, last relaxed in r²SCAN+rVV10 by our DFT code.", "cubic_cell_side_angstrom": 10.816, "positions_angstrom": {"Hf": [[1.58, 6.76, 3.7], [4.55, 0.52, 9.89], [10.76, 3.66, 10.37], [5.5, 0.02, 5.12], [9.82, 5.85, 1.81], [8.18, 2.81, 2.21], [5.64, 2.75, 7.88], [3.5, 5.41, 8.8], [4.7, 8.37, 7.95], [9.42, 0.28, 4.7], [8.1, 0.54, 10.4], [10.53, 9.71, 8.84], [4.95, 2.51, 2.52], [9.65, 7.94, 4.92], [0.23, 4.76, 6.58], [2.42, 5.03, 1.17], [3.95, 4.71, 5.49], [7.71, 9.44, 6.98], [0.38, 6.68, 9.15], [3.89, 10.17, 2.52], [7.66, 2.94, 5.5], [4.55, 7.23, 3.15], [3.01, 8.17, 0.04], [2.22, 1.97, 7.98], [5.75, 5.01, 0.43], [9.59, 1.96, 7.79]], "La": [[7.27, 9.32, 2.44], [1.33, 2.62, 3.91], [0.18, 9.32, 1.56], [7.33, 5.79, 7.63]], "O": [[0.56, 3.2, 8.33], [1.67, 5.9, 7.59], [0.42, 0.61, 8.02], [1.75, 7.03, 1.17], [9.41, 9.56, 3.42], [7.41, 10.18, 4.92], [9.77, 3.58, 1.29], [9.31, 7.94, 9.21], [1.83, 4.2, 5.44], [8.78, 7.63, 1.09], [4.2, 1.32, 8.04], [8.63, 10.61, 8.44], [10.56, 7.35, 3.02], [7.1, 6.15, 10.2], [0.61, 0.35, 4.46], [9.88, 10.36, 10.63], [4.77, 6.4, 7.51], [6.64, 3.18, 3.67], [6.03, 1.67, 6.05], [4.09, 3.88, 1.27], [9.02, 2.14, 3.94], [8.28, 4.94, 2.61], [6.51, 3.26, 1.11], [3.21, 5.71, 2.99], [2.47, 10.05, 0.98], [2.18, 1.29, 6.16], [2.53, 1.21, 9.88], [2.96, 7.46, 8.91], [5.55, 0.59, 3.16], [8.02, 0.9, 1.54], [0.06, 6.32, 5.33], [7.18, 9.54, 0.01], [3.47, 10.58, 4.55], [10.21, 5.61, 10.68], [1.06, 8.59, 5.14], [3.39, 3.73, 7.54], [1.71, 5.1, 9.95], [3.95, 3.27, 4.14], [5.3, 8.98, 3.83], [9.67, 9.63, 6.14], [2.93, 9.18, 6.84], [6.71, 8.2, 8.46], [0.44, 8.14, 7.67], [0.51, 0.92, 1.67], [0.8, 5.02, 2.61], [5.97, 6.18, 2.12], [3.99, 6.12, 10.81], [9.99, 3.13, 6.12], [6.37, 1.31, 9.44], [7.73, 3.18, 7.66], [9.32, 2.23, 9.81], [4.61, 8.54, 1.4], [1.53, 3.14, 0.72], [9.88, 5.53, 8.06], [5.26, 4.25, 9.31], [4.58, 0.92, 0.97], [0.96, 8.59, 10.12], [5.74, 4.13, 6.39], [5.64, 9.68, 6.76], [2.92, 6.64, 5.36], [8.22, 7.61, 6.37], [2.93, 1.45, 2.61], [7.94, 7.32, 3.83], [4.35, 9.42, 9.64], [8.53, 1.13, 6.31], [8.02, 4.97, 5.34], [5.41, 6.04, 4.63], [2.74, 8.39, 3.16]], "Ti": [[7.14, 5.73, 3.89], [1.99, 10.39, 5.5], [1.87, 7.66, 6.59], [7.86, 7.86, 10.28], [2.04, 1.26, 0.97]]}}, "density": {"method": "The volume that VASP's r²SCAN+rVV10 gave after the learned potential's quench.", "known_error": "It was 4% from the measured density (root mean square) in 45 oxide glasses and dense films.", "g_per_cm3": 8.56}, "thermal_conductivity": {"method": "Calculated by the harmonic theory of Allen and Feldman, in r²SCAN+rVV10 without spin, by our plane-wave PAW DFT code. That relaxed the cell's atoms again at its volume, to 0.003 eV/Å, and found its force constants by perturbation theory, at 500 eV and Γ. They were interpolated to 4×4×4 wavevectors, with the long-ranged forces of the Born charges. A mode's diffusivity sums its couplings to the others by the heat flux, and we gave that sum's delta function a Gaussian's standard deviation of 1.1 meV, which is four spacings of the lower half of the modes. The modes have Bose–Einstein statistics, and the structure is frozen at every temperature. Anharmonicity, the long free paths of sound waves, any electrons' heat and a film's interfaces are left out.", "known_error": "It usually reads low, and it failed its check on films. For about 55 bulk oxide glasses at room temperature, it gave a median 0.8 of the measured value, and 0.65 to 1.1 for eight in ten. About a quarter of those were measured as diffusivities, which we multiplied by our own heat capacities. For 19 oxide and nitride films the median was 0.8 too, but that range was 0.5 to 1.6, and it predicted the changes between one laboratory's films no better than assuming none. In–Zn and In–Ga–Zn oxides read 0.45 to 0.75, and no oxide of Hf or Zr could be checked. Other temperatures are nearly unchecked, and the cold values can be much lower still, as Si₃N₄'s was at 100 K.", "at_300_k_w_per_m_k": 0.85, "along_x_y_and_z_at_300_k_w_per_m_k": [0.803, 0.873, 0.873], "by_temperature_w_per_m_k": {"100 K": 0.413, "150 K": 0.574, "200 K": 0.697, "250 K": 0.786, "300 K": 0.85, "400 K": 0.93, "500 K": 0.974, "600 K": 1.0}}, "dielectric_response": {"method": "Perturbation theory in r²SCAN+rVV10 by our DFT code, on a shifted 2×2×2 mesh, with the ions' part from the harmonic modes at Γ. One soft mode can dominate that part in a cell.", "known_error": "These weren't themselves checked against measurements. In 356 oxide cells both constants were a median 2% above those of a method in VASP, whose static constant erred by about 25% against measured oxides. That one was 1.6 to 1.8 times too high for five of nine films with much La or Zr, and only 0.4 to 0.6 of the four highest measured constants, those of Nb₂O₅, SrTa₂O₆, LaLuO₃ and a bismuth borate.", "electronic_dielectric_constant": 4.58, "static_dielectric_constant": 21.0, "mean_born_charges_e": {"Hf": 5.04, "La": 4.34, "O": -2.53, "Ti": 4.72}}, "run_times": ["r²SCAN+rVV10 relaxation, perturbation theory with a field and Allen–Feldman sums in our DFT code (103 atoms): 840 s on 16 vCPUs (AMD EPYC)."]}